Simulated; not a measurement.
{"formula": "Nb5Co", "space_group": "Cmmm", "property": "plasma frequency and Fermi velocity", "method": {"name": "r²SCAN", "program": "The DFT code and BoltzTraP2 26.3.1", "known_error": "In our tests on 28 metals, its plasma frequencies missed the measured ones by 13% in the median and were mostly too high, most of all in the magnets Fe and FeSn, at 1.7 and 2.6 times the measured."}, "notes": ["BoltzTraP2 interpolated the bands from 860 irreducible k-points. The sums over the Fermi surface are at 300 K, without spin–orbit coupling. The plasma frequency is Drude's, unscreened. All electrons are taken to have one mean free path λ, which isn't calculated. Correlations that make electrons heavier are left out.", "These are the figures of the magnetic order that is given, and can change much with that order.", "The remaining notes are on the crystal's structure and ground state.", "r²SCAN puts the magnetic metals Cr, Fe and Co too low in energy beside many of their compounds, so one that has been made can seem unstable, most of all where that element is among its competing phases.", "r²SCAN can give a metal moments that are too large, or that the real one lacks, and can choose the wrong order."], "caution": "The crystal's structure or ground state is in some doubt; see the notes after the results.", "structure": {"cell": {"a": 4.578, "b": 13.542, "c": 3.262}, "sites": [["Nb", "2a", 0, 0, 0], ["Nb", "4i", 0, 0.3396, 0], ["Nb", "4j", 0, 0.1641, 0.5], ["Co", "2c", 0.5, 0, 0.5]], "relaxed_in": "r²SCAN", "starting_structure": "a calculated one from the Alexandria database"}, "values": {"plasma_frequency_eV": 5.74, "rms_fermi_velocity_1e5_m_per_s": 4.91, "resistivity_times_mean_free_path_1e-16_ohm_m2": 7.99, "lowest_plasma_frequency_eV": 5.23, "highest_plasma_frequency_eV": 6.5, "resistivity_times_mean_free_path_along_best_axis_1e-16_ohm_m2": 6.32, "resistivity_times_mean_free_path_along_worst_axis_1e-16_ohm_m2": 9.56, "spin_polarisation_of_current_percent": -17}, "ground_state": {"method": "r²SCAN", "program": "dft", "energy_above_hull_meV_per_atom": 49, "magnetic_order": "ferromagnetic"}, "notes_on_the_results": {"notes": ["The plasma frequency is 6.50 eV along c, 5.40 along b and 5.23 along a, with a root mean square of 5.74.", "The resistivity times λ is 6.32 × 10⁻¹⁶ Ω m² along c, 8.89 along b and 9.56 along a, with a harmonic mean of 7.99.", "The mean plasma frequency is 3.70 eV for the majority spin and 4.38 eV for the minority spin, which add in squares. In these sums the two spins have 0.51 and 0.37 states per eV and atom, with root-mean-square velocities of 4.15 and 5.79 × 10⁵ m/s. With one relaxation time, the current's spin polarisation is 17%, in favour of the minority spin.", "The remaining notes are on the crystal's structure and ground state.", "A non-collinear magnetic order, of which none was calculated, is likely to be lower."]}, "run_times": {"this_property": ["r²SCAN single point with band energies, 5 runs (6 atoms, 864 k-points, spin-polarised): from 13 s (bands at 132 k-points) to 18 s (bands at 320 k-points) on 16 vCPUs (AMD EPYC), summing to 79 s.", "BoltzTraP2, band interpolation and Boltzmann transport, 3 runs (6 atoms): from 13 s (12 bands, 132 irreducible k-points) to 16 s (13 bands, 860 irreducible k-points) on 4 vCPUs (AMD EPYC), summing to 45 s.", "Together these used 24 vCPU-minutes."]}}